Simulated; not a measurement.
{"formula": "Ag3ZnAl4", "space_group": "Immm", "property": "relaxed structure and formation energy", "method": {"name": "r²SCAN", "program": "dft", "known_error": "On alloys and other crystals with few anions or none in our tests, it missed measured formation enthalpies by 0.05 eV per atom and volumes by 1.5% on average. Its competing phases and elements may have used any of our builds. Put on one zero, their energies agreed within 0.13 meV per atom in nine of ten, but about one magnetic run in fifty ended in another state."}, "notes": ["A learned potential took the relaxation's first steps, and DFT finished it. No distortion of lower symmetry was looked for, except any that an order of spins or orbitals brings, so the crystal may be unstable against one.", "The hull is built from a list of measured and predicted phases of these elements, in the same method. Most of those were relaxed by a learned potential and then loosely by DFT, which in a few left the potential's cell as it was.", "In our tests the cohesive energies of 22 transition metals missed by 0.4 eV per atom on average, and a compound carries its elements' errors in proportion.", "The states at the Fermi level are averaged over about 0.1 eV.", "A label such as Ag1 counts that element's sites, in the structure's order.", "The formation energy is relative to fcc Ag, hcp Zn and fcc Al.", "Our list of phases has no other structure of this formula, so none was compared."], "values": {"formation_energy_eV_per_atom": 0.047, "energy_above_hull_meV_per_atom": 83, "cohesive_energy_eV_per_atom": 3.01, "band_gap_eV": 0.0, "states_at_fermi_level_per_eV_per_atom": 0.29, "unenhanced_sommerfeld_coefficient_mJ_per_K2_per_mol_of_atoms": 0.67, "density_g_per_cm3": 6.01, "volume_Å3_per_atom": 17.15, "magnetic_order": "none", "dimensions_of_bonding": 3, "is_polar": false, "nearest_neighbours_Å": {"Ag–Zn": 2.62, "Ag–Al": 2.69}, "neighbours": {"Ag1": "8 Al at 2.84 Å and 2 Ag at 2.90 Å", "Ag2": "2 Zn at 2.62 Å, 6 Al (4 at 2.69 and 2 at 2.70 Å) and 2 Ag at 2.90 Å", "Zn": "4 Ag at 2.62 Å, 2 Zn at 2.90 Å and 4 Al at 3.03 Å", "Al": "5 Ag (2 at 2.69, 1 at 2.70 and 2 at 2.84 Å), 5 Al (1 at 2.73, 2 at 2.90 and 2 at 3.01 Å) and 1 Zn at 3.03 Å"}, "lowest_mixture_of_other_formulas": [{"formula": "AgAl", "space_group": "Pmmn", "share_of_atoms": 0.625, "formation_energy_eV_per_atom": -0.043, "structure_is_from": "Alexandria"}, {"formula": "AgZn2", "space_group": "Fd-3m", "share_of_atoms": 0.188, "formation_energy_eV_per_atom": -0.048, "structure_is_by_analogy": true}, {"formula": "Al", "share_of_atoms": 0.188}], "energy_above_that_mixture_meV_per_atom": 83}, "structure": {"cell": {"a": 2.901, "b": 7.245, "c": 13.056}, "sites": [["Ag", "2a", 0, 0, 0], ["Ag", "4j", 0.5, 0, 0.3331], ["Zn", "2c", 0.5, 0.5, 0], ["Al", "8l", 0, 0.3119, 0.3451]], "relaxed_in": "r²SCAN", "before_relaxation": {"source": "a calculated one from the Alexandria database", "space_group": "Immm", "cell": {"a": 2.924, "b": 7.329, "c": 13.163}, "sites": [["Ag", "2a", 0, 0, 0], ["Ag", "4j", 0.5, 0, 0.3309], ["Zn", "2c", 0.5, 0.5, 0], ["Al", "8l", 0, 0.3117, 0.3463]]}}, "notes_on_the_results": {"notes": ["No lower state came from starting with parallel spins."]}, "run_times": {"relaxation_and_ground_state": ["The learned potential PET-MAD, first guess at the structure, which DFT may not use (8 atoms): 12 s on 4 vCPUs (Intel Xeon).", "r²SCAN single point, 5 runs (8 atoms): from 4 s (225 k-points, light settings) to 8 s (640 k-points) on 4 vCPUs (AMD EPYC), summing to 32 s.", "r²SCAN relaxation, 2 runs (8 atoms): 5 s (320 k-points, 6 steps) and 8 s (640 k-points, 4 steps) on 16 vCPUs.", "r²SCAN single point with band energies (8 atoms, 320 k-points, bands at 267 k-points): 9 s on 16 vCPUs (Intel Xeon).", "Together these used 8.8 vCPU-minutes."]}}